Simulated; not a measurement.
{"formula": "In7Sb", "space_group": "Fm-3m", "property": "relaxed structure and formation energy", "method": {"name": "r²SCAN", "program": "dft", "known_error": "On alloys and other crystals with few anions or none in our tests, it missed measured formation enthalpies by 0.05 eV per atom and volumes by 1.5% on average. Its competing phases and elements may have used any of our builds. Put on one zero, their energies agreed within 0.13 meV per atom in nine of ten, but about one magnetic run in fifty ended in another state."}, "notes": ["A learned potential took the relaxation's first steps, and DFT finished it. No distortion of lower symmetry was looked for, except any that an order of spins or orbitals brings, so the crystal may be unstable against one.", "The values with spin–orbit coupling rest on a further run, with no atom moved. All the others leave it out.", "The hull is built from a list of measured and predicted phases of these elements, in the same method. Most of those were relaxed by a learned potential and then loosely by DFT, which in a few left the potential's cell as it was.", "A label such as In1 counts that element's sites, in the structure's order.", "Our list of phases has no other structure of this formula, so none was compared."], "caution": "Some of these results are doubtful; see the notes after them.", "structure": {"cell": {"a": 9.496}, "sites": [["In", "4a", 0, 0, 0], ["In", "24d", 0, 0.25, 0.25], ["Sb", "4b", 0.5, 0.5, 0.5]], "relaxed_in": "r²SCAN", "before_relaxation": {"source": "a calculated one from the Alexandria database", "space_group": "Fm-3m", "cell": {"a": 9.602}, "sites": [["In", "4a", 0, 0, 0], ["In", "24d", 0, 0.25, 0.25], ["Sb", "4b", 0.5, 0.5, 0.5]]}}, "values": {"formation_energy_eV_per_atom": 0.033, "energy_above_hull_meV_per_atom": 110, "cohesive_energy_eV_per_atom": 2.38, "band_gap_eV": 0.0, "states_at_fermi_level_per_eV_per_atom": null, "unenhanced_sommerfeld_coefficient_mJ_per_K2_per_mol_of_atoms": null, "density_g_per_cm3": 7.18, "volume_Å3_per_atom": 26.76, "magnetic_order": "none", "formation_energy_with_spin_orbit_eV_per_atom": 0.034, "band_gap_with_spin_orbit_eV": 0.0, "states_at_fermi_level_with_spin_orbit_per_eV_per_atom": null, "dimensions_of_bonding": 3, "is_polar": false, "nearest_neighbours_Å": {"In–In": 3.36, "In–Sb": 3.36}, "neighbours": {"In1": "12 In at 3.36 Å [cuboctahedron]", "In2": "10 In at 3.36 Å and 2 Sb at 3.36 Å [cuboctahedron]", "Sb": "12 In at 3.36 Å [cuboctahedron]"}, "lowest_mixture_of_other_formulas": [{"formula": "In", "space_group": "Cmce", "share_of_atoms": 0.75, "formation_energy_eV_per_atom": -0.019, "lies_below_the_elements_reference": true, "structure_is_by_analogy": true}, {"formula": "InSb", "space_group": "F-43m", "share_of_atoms": 0.25, "formation_energy_eV_per_atom": -0.249, "structure_is_from": "the Materials Project"}], "energy_above_that_mixture_meV_per_atom": 110}, "notes_on_the_results": {"notes": ["In a separate calculation of its elastic constants at 0 K, a strain lowered the structure's energy, so it came out mechanically unstable. These values are for it undistorted.", "The formation energy is relative to tetragonal In and rhombohedral Sb.", "No moments survive from a start with parallel spins.", "No value is given for the states at the Fermi level or the Sommerfeld coefficient, since the k-mesh may be too coarse for them."]}, "run_times": {"relaxation_and_ground_state": ["The learned potential PET-MAD, first guess at the structure, which DFT may not use (8 atoms): 13 s on 4 vCPUs (AMD EPYC).", "r²SCAN single point, 3 runs (8 atoms): from 6 s (6×6×6 k-mesh, spin-polarised, light settings) to 8 s (4×4×4 k-mesh, spin-polarised) on 4 vCPUs (AMD EPYC), summing to 21 s.", "r²SCAN relaxation (8 atoms, 6×6×6 k-mesh, 5 steps): 12 s on 4 vCPUs (AMD EPYC).", "r²SCAN relaxation (8 atoms, 432 k-points, 4 steps): 6 s on 16 vCPUs (AMD EPYC).", "r²SCAN single point with band energies (8 atoms, 6×6×6 k-mesh, bands at 45 k-points): 10 s on 4 vCPUs (AMD EPYC).", "r²SCAN single point with density of states (8 atoms, 5×5×5 k-mesh, 10×10×10 k-mesh for the density of states): 12 s on 4 vCPUs (AMD EPYC).", "r²SCAN+SOC single point with density of states (8 atoms, 5×5×5 k-mesh, 10×10×10 k-mesh for the density of states): 11 s on 16 vCPUs (AMD EPYC).", "Together these used 9.1 vCPU-minutes."]}}